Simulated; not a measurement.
{"formula": "Ni3Pt", "space_group": "Pm-3m", "property": "dilute substitutional solute", "of": {"solute": "Ti"}, "method": {"name": "r²SCAN supercell, relaxed in a fixed cell and corrected for its strain", "program": "dft", "known_error": "In pure non-magnetic metals, plain r²SCAN missed 22 measured heats of solution by 0.13 eV on average and up to 0.5, 32 changes of volume by 0.6 Å³ and up to 3.8, with transition metals' the worst, and 18 bindings with a vacancy by 0.07 eV and up to 0.2, and all three heats at saturation were 0.3 to 0.7 eV too high; no compound was checked; no magnet was checked in this functional."}, "notes": ["Those differ slightly, which adds to the error of any difference between the runs, and can by itself fail a check.", "One atom of Ti took the place of one of Ni or Pt in a ferromagnetic supercell of 64 atoms that repeats every 10.2 Å, and the atoms were relaxed in the fixed cell. Each of two unlike sites was calculated.", "No site between the atoms was calculated. Each relaxation kept its starting symmetry, so a lower form with less would have been missed. Zero-point motion and the entropy of vibrations are left out.", "The values leave out spin–orbit coupling.", "The remaining notes are on the crystal's structure and ground state.", "r²SCAN can give a metal moments that are too large, or that the real one lacks, and can choose the wrong order."], "values": {"replaces": "Ni", "heat_of_solution_from_its_element_eV": -2.08, "chemical_potential_of_the_replaced_atom_for_that_heat_from_its_element_eV": -0.05, "heat_of_solution_at_saturation_eV": 0.57, "change_of_volume_Å3_per_solute_atom": 3.9, "solute_moment_μB": -0.3}, "structure": {"cell": {"a": 3.623}, "sites": [["Ni", "3c", 0, 0.5, 0.5], ["Pt", "1a", 0, 0, 0]], "relaxed_in": "r²SCAN", "starting_structure": "a calculated one from the Materials Project"}, "ground_state": {"method": "r²SCAN", "program": "dft", "energy_above_hull_meV_per_atom": 0, "magnetic_order": "ferromagnetic"}, "notes_on_the_results": {"notes": ["Its heat of solution on Ni is −2.08 eV, counted from ω-Ti (space group P6/mmm, lower in r²SCAN than its usual form), so dissolving it gives off heat. That is for the growth of the host that favours the solute most, with a chemical potential, counted from the element at 0 K, of −0.05 eV for Ni, in equilibrium with solid NiPt from the Materials Project. It would be −1.22 eV on Pt, in the growth that favours each. So those differences aren't site preferences. In a growth in which the host is poorest in Ni, the Ti prefers the site of Ni to that of Pt by 1.00 eV. In a growth in which the host is poorest in Pt, the Ti prefers the site of Ni to that of Pt by 0.81 eV. At saturation the heat on Ni is 0.57 eV, with chemical potentials, counted from the elements at 0 K, of −2.60 eV for Ti and 0.00 eV for Ni, in equilibrium with elemental Ni and solid TiPt₃ from the Materials Project. The higher that is, the less dissolves.", "Relaxing moves the nearest atoms: 8 Ni by 0.02 Å outwards on average; 4 Pt by under 0.01 Å on average. By the cell's stress and the host's bulk modulus, each atom of Ti would swell the crystal by 3.9 Å³, or 33% of a mean atom's volume. The Ti has a moment of 0.26 μB, against the host's. It changes the crystal's net moment by −2.87 μB."]}, "run_times": {"this_property": ["Choice of a supercell: 4 s on 16 vCPUs (AMD EPYC).", "r²SCAN single point, 3 runs (4 atoms, 3,456 k-points, spin-polarised): 12 to 16 s each on 4 vCPUs (AMD EPYC), summing to 44 s.", "r²SCAN single point, 5 runs (64 atoms, spin-polarised): from 49 s (3×3×3 k-mesh) to 6.2 min (6×6×6 k-mesh) on 16 vCPUs (AMD EPYC), summing to 13 min.", "r²SCAN relaxation in a fixed cell, 4 runs (64 atoms, 3×3×3 k-mesh, spin-polarised, 4 steps): 56 to 96 s each on 16 vCPUs (AMD EPYC), summing to 4.8 min.", "r²SCAN single point (64 atoms, 3×3×3 k-mesh, spin-polarised): 2.3 min on 16 vCPUs (AMD EPYC).", "Together these used 5.4 vCPU-hours.", "Its runs, timed or not, include those on the perfect crystal, but not any shared ones behind its elements' energies and its competing phases."]}}